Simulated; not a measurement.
{"formula": "Cu2SnS3", "space_group": "Cc", "property": "the electronic and static permittivities, Born charges and optical vibrations at Γ", "method": {"name": "the dielectric response, starting from the crystal as relaxed in HSEsol", "program": "our DFT code", "as_run": ["Our DFT code calculated the response to a field and the vibrations at Γ by perturbation theory in HSEsol, for the relaxed crystal. The force constants come from a coarser k-mesh than usual, on which soft polar vibrations come out too soft."], "in_general": "Perturbation theory gives the electronic permittivity and, except in most magnets, the Born charges. Where it can't take the ground state's functional, another stands in. Harmonic vibrations give the ions' part. Against measurements, r²SCAN's electronic permittivity was typically 5% off (HSE06's 2%), at worst 31% high or 66% low, and the top frequency 3%. Across 120 crystals, r²SCAN's static permittivity was typically 4% off below 20, and 21% above. Our DFT code gives the electrons' response and force constants. A repeat uses VASP. Our own scripts take slopes where runs give only forces or Berry phases, impose symmetry and sum rules, find the modes, and apply Gonze and Lee's formulas."}, "caution": "Some of these results are doubtful; see the notes after them.", "values": {"electronic_permittivity": null, "static_permittivity": null, "refractive_index": null, "birefringence": null, "lowest_optical_vibration_at_Γ_in_cm⁻¹": null, "highest_vibration_at_Γ_without_the_longitudinal_shift_in_cm⁻¹": null, "highest_vibration_at_Γ_with_the_longitudinal_shift_in_cm⁻¹": null}, "structure": {"cell": {"a": 6.596, "b": 11.431, "c": 6.614, "beta": 109.53}, "sites": [["Cu", "4a", 0, 0.0824, 0], ["Cu", "4a", 0.0116, 0.249, 0.5], ["Sn", "4a", 0.0241, 0.4075, 0.0179], ["S", "4a", 0.3756, 0.0873, 0.1219], ["S", "4a", 0.3788, 0.2581, 0.6345], ["S", "4a", 0.4044, 0.4151, 0.1339]], "relaxed_in": "HSEsol", "starting_structure": "a measured one from the Crystallography Open Database"}, "notes_on_the_results": {"notes": ["Our DFT code calculated the response to a field and the vibrations at Γ by perturbation theory in HSEsol, for the relaxed crystal. The force constants come from a coarser k-mesh than usual, on which soft polar vibrations come out too soft.", "This tool's values are printed only as calculated, and are too unsure to count as results. The response to a field didn't converge with the k-points of our usual mesh, and no finer one was run.", "Electronic permittivity ε∞, with the ions held: 7.86 along b, and from 7.61 to 7.77 in the plane of a and c, with a mean of 7.75. Well below the gap and above the vibrations, the mean gives a refractive index of 2.783, and the birefringence is 0.046.", "Born charges in e, as means over directions: Cu1 +0.84, Cu2 +0.83, Sn +3.21 (principal values +2.93, +3.24 and +3.46), S1 −1.88 (principal values −3.18, −1.45 and −1.01), S2 −1.45 (principal values −1.82, −1.37 and −1.17), S3 −1.55 (principal values −2.00, −1.38 and −1.28).", "Static permittivity, with the ions free and the cell held: 9.99 along b, and from 9.46 to 10.7 in the plane of a and c, with a mean of 10.1. Of the 2.32 that the ions add to the mean, 0.49 comes from the vibration at 248 cm⁻¹ (kinetic energy 72% S and 24% Cu), 0.31 from that at 258 cm⁻¹ (78% S and 17% Cu) and 0.24 from that at 234 cm⁻¹ (84% S and 10% Cu). The lowest vibration that adds 0.1 or more is at 80 cm⁻¹ (52% Cu, 33% Sn and 15% S), and adds 0.13. The polar vibrations' mean frequency, weighted by what each adds and taken over inverse squares, is 197 cm⁻¹. That leaves out those under 80 cm⁻¹, which together add only 0.05.", "Optical vibrations at Γ, without the longitudinal shift, run from 58 to 383 cm⁻¹, and number 33. The lowest one's kinetic energy is 54% Cu, 26% Sn and 20% S, and the highest one's 80% S and 20% Sn. With the field that a long polar wave brings, the highest frequency in any direction is 393 cm⁻¹."], "on_the_method": {"caveats": ["This tool's values are printed only as calculated, and are too unsure to count as results."]}}, "run_times": {"this_calculation": ["Our DFT code, HSEsol DFPT Γ-point phonons with their ground state (12 atoms, 3×3×3 k-mesh): 25 min on 16 vCPUs (AMD EPYC).", "Our DFT code, HSEsol single point (12 atoms, 36 k-points): 54 s on 16 vCPUs (AMD EPYC).", "Our DFT code, HSEsol DFPT permittivity and Born charges with their ground state (12 atoms, 36 k-points): 26 min on 16 vCPUs (Intel Xeon).", "Together these used 14 vCPU-hours."]}}